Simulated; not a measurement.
{"material": "amorphous Nb₀.₉Sc₀.₁O₂.₄ on 4H-SiC", "family": "amorphous insulators on GaN and silicon carbide", "design": {"channel": "4H-SiC", "host": "Nb", "guest": "Sc", "share": 0.1, "nitrogen": 0}, "what": "one cell of amorphous Nb₀.₉Sc₀.₁O₂.₄", "formula": "Nb27Sc3O72", "method": "Quenched from the melt with the learned potential PET-MAD, which also gave the vibrations, and relaxed with its cell in r²SCAN (our DFT code). The gap with vibrations is from one snapshot, so its difference from the gap at rest is noisy. A gap is at Γ. It passes over one filled level for every 20 anions, and up to as many empty ones that are spread over fewer than ten atoms. Our DFT code is version 0.2.0, and VASP is version 6.6.1, in our patched build r10. PET-MAD gives forces in two ways, as the gradient of its energy and by a quicker direct prediction, which needn't agree with it. This cell was quenched with the gradient, and the glasses in the method's own check against measurements with the direct forces. The optical permittivity is from r²SCAN in VASP.", "check_against_measurements": {"summary": "Barriers for holes were compared with 18 photoemission values from three groups, mostly of simple oxides on GaN. A change of insulator within one group's values was 0.63 eV off, against 1.03 eV for predicting no change, but among the metal oxides alone it was hardly better than predicting no change. Barriers for electrons failed the same check (1.6 eV off, no better than no change), and oxynitrides, the interface's own dipole and the other properties are unchecked.", "properties": {"barrier for holes": {"bar": "missed, with an error in a change of 0.63 eV, where 0.5 was allowed and predicting no change gives 1.03", "least_change_taken_as_resolved": "0.65 eV"}}, "failed": {"barrier for electrons": "an error in a change of 1.63 eV, against a bar of 0.50 and 1.60 for predicting no change"}}, "known_limit": "Against 12 measured cases on GaN and SiC, ten of this method's conduction edges were within about 0.8 eV, as often high as low. MgO's was about 3 eV too low, and that of an oxide of Al and Ti 1.5 eV too high. So a change in the barrier for electrons between insulators was no better than predicting none.", "caveats": ["By our own rule, a cell is partly crystallised if its cations' strongest Bragg peak is over half a perfect crystal's. Glassy ones have 0.15 to 0.4 of it, and some lie between.", "The hybrid's gaps of these glasses can miss those of real films by about 2 eV either way. Silica's is 9.9 eV against a measured 8.9 (Afanas'ev and Stesmans, 2000), and MgO's barriers on GaN are 2.3 eV for holes and 0.1 for electrons, against a measured 1.2 and 2.8 (Supardan and colleagues, 2019)."], "quench_ps": 13.8, "partly_crystallised": false, "density_g_cm3": 3.662, "optical_permittivity_zz": 3.965, "gap_ev": {"r2scan": 3.48, "hse06": 4.487, "dielectric_dependent_pbe0": 5.268, "dielectric_dependent_pbe0_with_vibrations": 4.889}, "cations": {"Nb": {"anions_around": 5.185, "median_bond_angstrom": 1.932}, "Sc": {"anions_around": 5.667, "median_bond_angstrom": 2.068}}, "largest_force_left_ev_angstrom": 0.045, "structure_from_learned_potential": {"lattice_angstrom": [[12.031, 0.0, 0.0], [0.0, 12.031, 0.0], [0.0, 0.0, 12.031]], "sites_fractional": [["Nb", 0.9149, 0.8315, 0.5942], ["Nb", 0.5864, 0.077, 0.4506], ["O", 0.627, 0.2027, 0.5513], ["O", 0.0316, 0.1676, 0.6586], ["Nb", 0.3226, 0.2444, 0.6834], ["O", 0.5684, 0.9745, 0.5783], ["O", 0.2258, 0.6081, 0.441], ["Nb", 0.9678, 0.6879, 0.8682], ["O", 0.0799, 0.0993, 0.2516], ["O", 0.603, 0.3736, 0.1347], ["Nb", 0.03, 0.2431, 0.2211], ["O", 0.985, 0.434, 0.1812], ["O", 0.443, 0.8321, 0.1253], ["O", 0.7718, 0.883, 0.6451], ["Sc", 0.5453, 0.1814, 0.8137], ["Nb", 0.1849, 0.6809, 0.5694], ["O", 0.6872, 0.8475, 0.8636], ["O", 0.3812, 0.4383, 0.0045], ["O", 0.8374, 0.396, 0.9489], ["O", 0.3469, 0.7608, 0.31], ["Nb", 0.4881, 0.4261, 0.4804], ["O", 0.4801, 0.1369, 0.9573], ["O", 0.0501, 0.3251, 0.8476], ["O", 0.4442, 0.3333, 0.8018], ["O", 0.8375, 0.2561, 0.5537], ["O", 0.8049, 0.6162, 0.8742], ["O", 0.0717, 0.058, 0.9136], ["O", 0.6738, 0.2817, 0.769], ["Nb", 0.1055, 0.9834, 0.3631], ["O", 0.0248, 0.2566, 0.0524], ["Nb", 0.9078, 0.8129, 0.3348], ["Nb", 0.7608, 0.4747, 0.847], ["O", 0.2331, 0.3902, 0.7277], ["Nb", 0.1215, 0.198, 0.9239], ["Nb", 0.3954, 0.9128, 0.2702], ["O", 0.0887, 0.7764, 0.8785], ["O", 0.9954, 0.6054, 0.0349], ["O", 0.8922, 0.7948, 0.9738], ["O", 0.7419, 0.9807, 0.0624], ["Sc", 0.998, 0.4216, 0.9917], ["Nb", 0.5053, 0.7025, 0.0806], ["O", 0.4014, 0.2556, 0.153], ["O", 0.4974, 0.1596, 0.3671], ["O", 0.9373, 0.6671, 0.2662], ["Nb", 0.4497, 0.4694, 0.8719], ["O", 0.811, 0.8945, 0.2487], ["O", 0.4634, 0.6575, 0.9368], ["O", 0.3269, 0.4567, 0.2434], ["O", 0.0563, 0.8602, 0.2794], ["O", 0.9842, 0.286, 0.3666], ["Nb", 0.3214, 0.6077, 0.3068], ["O", 0.3855, 0.3457, 0.5602], ["Nb", 0.2753, 0.3759, 0.1212], ["Nb", 0.0329, 0.5791, 0.1805], ["O", 0.2375, 0.1653, 0.5861], ["O", 0.2772, 0.0031, 0.9962], ["Nb", 0.5444, 0.2737, 0.2182], ["O", 0.5034, 0.9394, 0.3699], ["O", 0.1768, 0.9432, 0.5039], ["Nb", 0.7486, 0.8387, 0.9977], ["O", 0.2589, 0.974, 0.3094], ["O", 0.9566, 0.9229, 0.443], ["O", 0.8746, 0.1464, 0.1996], ["O", 0.1337, 0.5783, 0.6672], ["O", 0.2069, 0.9767, 0.735], ["O", 0.5461, 0.3642, 0.3546], ["O", 0.3035, 0.7477, 0.6495], ["Nb", 0.3927, 0.7284, 0.7827], ["O", 0.4311, 0.5576, 0.4265], ["Nb", 0.7605, 0.0541, 0.2079], ["O", 0.4282, 0.0364, 0.1726], ["O", 0.6369, 0.0457, 0.7844], ["O", 0.6138, 0.438, 0.5738], ["O", 0.056, 0.752, 0.539], ["O", 0.8041, 0.4371, 0.7002], ["O", 0.4548, 0.6148, 0.1913], ["O", 0.0392, 0.3812, 0.5888], ["O", 0.1627, 0.4476, 0.0491], ["O", 0.7154, 0.0569, 0.3685], ["O", 0.5187, 0.8038, 0.7355], ["Nb", 0.1299, 0.0392, 0.6206], ["Nb", 0.9879, 0.2425, 0.5258], ["Nb", 0.633, 0.9178, 0.7076], ["O", 0.0166, 0.5321, 0.8404], ["O", 0.6049, 0.4825, 0.88], ["O", 0.18, 0.6168, 0.2256], ["O", 0.1718, 0.3013, 0.224], ["O", 0.8416, 0.7556, 0.4652], ["O", 0.9277, 0.7322, 0.7225], ["O", 0.2356, 0.1971, 0.8134], ["Nb", 0.3662, 0.1116, 0.0524], ["Nb", 0.0911, 0.4323, 0.7271], ["O", 0.0546, 0.1076, 0.4647], ["O", 0.9969, 0.9476, 0.6525], ["Nb", 0.7088, 0.3184, 0.6265], ["O", 0.2432, 0.2247, 0.0301], ["Sc", 0.18, 0.9209, 0.8853], ["O", 0.436, 0.1455, 0.6981], ["O", 0.3834, 0.5658, 0.7663], ["O", 0.6411, 0.1514, 0.1817], ["O", 0.6613, 0.7332, 0.0803], ["O", 0.3126, 0.8116, 0.8741]]}, "structure_after_r2scan": {"lattice_angstrom": [[12.441, -0.062, 0.104], [-0.062, 11.894, 0.008], [0.104, 0.008, 11.632]], "sites_fractional": [["Nb", 0.9112, 0.8323, 0.5952], ["Nb", 0.5867, 0.0752, 0.4533], ["O", 0.6345, 0.1962, 0.56], ["O", 0.043, 0.1703, 0.6698], ["Nb", 0.325, 0.2405, 0.6704], ["O", 0.5759, 0.9676, 0.5828], ["O", 0.2242, 0.6133, 0.4504], ["Nb", 0.9641, 0.6855, 0.8735], ["O", 0.071, 0.0961, 0.2482], ["O", 0.5932, 0.3583, 0.0972], ["Nb", 0.0288, 0.2461, 0.2207], ["O", 0.9847, 0.4248, 0.186], ["O", 0.4424, 0.8378, 0.1279], ["O", 0.7753, 0.8885, 0.6469], ["Sc", 0.5428, 0.184, 0.8034], ["Nb", 0.1847, 0.6998, 0.5738], ["O", 0.6966, 0.8382, 0.8669], ["O", 0.3717, 0.4402, 0.0006], ["O", 0.8399, 0.387, 0.9466], ["O", 0.3431, 0.766, 0.3154], ["Nb", 0.492, 0.4264, 0.467], ["O", 0.4683, 0.1382, 0.9479], ["O", 0.0667, 0.3312, 0.8454], ["O", 0.4465, 0.3369, 0.7935], ["O", 0.8429, 0.2486, 0.5694], ["O", 0.8056, 0.6092, 0.8851], ["O", 0.0768, 0.0549, 0.9108], ["O", 0.6726, 0.2907, 0.7742], ["Nb", 0.1017, 0.9807, 0.3585], ["O", 0.0272, 0.254, 0.048], ["Nb", 0.9098, 0.8087, 0.327], ["Nb", 0.7569, 0.4695, 0.8514], ["O", 0.2366, 0.3872, 0.7069], ["Nb", 0.1274, 0.196, 0.9188], ["Nb", 0.3882, 0.9207, 0.2728], ["O", 0.0829, 0.7739, 0.8801], ["O", 0.9967, 0.6006, 0.0373], ["O", 0.8912, 0.7891, 0.987], ["O", 0.744, 0.9846, 0.0555], ["Sc", 0.9945, 0.4176, 0.9862], ["Nb", 0.5041, 0.7066, 0.0846], ["O", 0.3956, 0.2587, 0.153], ["O", 0.5117, 0.171, 0.3684], ["O", 0.9486, 0.6591, 0.2689], ["Nb", 0.454, 0.4725, 0.869], ["O", 0.8162, 0.8888, 0.2367], ["O", 0.4627, 0.659, 0.9394], ["O", 0.3187, 0.4551, 0.2511], ["O", 0.0553, 0.8572, 0.2705], ["O", 0.9836, 0.2844, 0.3745], ["Nb", 0.3182, 0.6108, 0.3123], ["O", 0.3934, 0.3368, 0.5425], ["Nb", 0.2719, 0.379, 0.1216], ["Nb", 0.0426, 0.5697, 0.1823], ["O", 0.2405, 0.1564, 0.5776], ["O", 0.2718, 0.0016, 0.0071], ["Nb", 0.5417, 0.2706, 0.2029], ["O", 0.4858, 0.9502, 0.3813], ["O", 0.1706, 0.932, 0.503], ["Nb", 0.7517, 0.8346, 0.0074], ["O", 0.2519, 0.979, 0.3016], ["O", 0.9556, 0.9217, 0.4381], ["O", 0.8725, 0.152, 0.2038], ["O", 0.1512, 0.5928, 0.6821], ["O", 0.2068, 0.9676, 0.7362], ["O", 0.5469, 0.3812, 0.3264], ["O", 0.3086, 0.7612, 0.6476], ["Nb", 0.3917, 0.7329, 0.7825], ["O", 0.427, 0.5601, 0.4313], ["Nb", 0.7621, 0.0568, 0.2051], ["O", 0.4308, 0.0464, 0.1751], ["O", 0.6367, 0.0469, 0.7932], ["O", 0.6151, 0.4311, 0.5601], ["O", 0.0493, 0.748, 0.5454], ["O", 0.7963, 0.4462, 0.6953], ["O", 0.447, 0.6155, 0.1949], ["O", 0.0369, 0.3871, 0.589], ["O", 0.1579, 0.4553, 0.0613], ["O", 0.71, 0.045, 0.3682], ["O", 0.5169, 0.8127, 0.7491], ["Nb", 0.1285, 0.0339, 0.624], ["Nb", 0.9887, 0.2397, 0.5343], ["Nb", 0.6382, 0.9164, 0.7167], ["O", 0.0122, 0.5306, 0.8362], ["O", 0.6037, 0.4874, 0.8813], ["O", 0.1824, 0.6195, 0.229], ["O", 0.1672, 0.2977, 0.2284], ["O", 0.844, 0.7526, 0.4633], ["O", 0.9194, 0.733, 0.7271], ["O", 0.2422, 0.1951, 0.8091], ["Nb", 0.3613, 0.1146, 0.0519], ["Nb", 0.1023, 0.4405, 0.7209], ["O", 0.0547, 0.104, 0.4695], ["O", 0.9967, 0.948, 0.6561], ["Nb", 0.7122, 0.3201, 0.6252], ["O", 0.2401, 0.2269, 0.0309], ["Sc", 0.1798, 0.9139, 0.8934], ["O", 0.437, 0.1432, 0.6865], ["O", 0.3939, 0.5691, 0.7586], ["O", 0.647, 0.1521, 0.1789], ["O", 0.6555, 0.7357, 0.092], ["O", 0.3065, 0.8031, 0.8835]]}, "run_times": ["r²SCAN and HSE06 on the channel's crystal in our DFT code (8 atoms): 8 s on 16 vCPUs (Intel Xeon).", "melt and quench of the insulator on the channel with PET-MAD, 10 runs (275 atoms): 909 to 4,362 s each on 16 vCPUs (AMD EPYC, Intel Xeon).", "r²SCAN relaxation of the stack in our DFT code, 10 runs (371 atoms): 316 to 991 s each on 16 vCPUs (Intel Xeon).", "melt, quench and vibrations of the glass with PET-MAD, on its energy's gradient, 6 runs (102 atoms): 2,711 to 4,503 s each on 4 vCPUs (AMD EPYC).", "r²SCAN relaxation of the glass in our DFT code, 6 runs (102 atoms): 198 to 515 s each on 16 vCPUs (AMD EPYC, Intel Xeon).", "levels of the glass in our DFT code, once with HSE06 and twice with dielectric-dependent PBE0, 6 runs (102 atoms): 291 to 435 s each on 16 vCPUs (AMD EPYC, Intel Xeon)."]}